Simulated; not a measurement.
{"formula": "YNiSi3", "space_group": "Cmmm", "property": "optical response and colour of a metal", "method": {"name": "r²SCAN", "program": "dft", "known_error": "In our tests on 21 metals, its reflectance near 633 nm missed the measured one by 4 percentage points in the median, but by 19 to 28 in copper, TiN and AuAl₂, and in an earlier test by 38 in VN."}, "notes": ["The spectrum is that of independent particles, without local fields or spin–orbit coupling. The free electrons' damping isn't calculated, but taken as 0.1 eV. The transitions between bands are smeared by 0.1 eV, and their lifetimes, which would smooth peaks and dips, are left out.", "A reflectance is a flat surface's at normal incidence, and the colour is that of its mirror reflection in daylight. They and ε are means over polarisations. The film is free-standing and has that mean ε, and the sunlight is AM1.5G. The sphere is far smaller than the wavelength, and a value for a range is a mean over photon energy.", "The lowest plasmon is taken as the first energy at which ε₁ rises through zero with an ε₂ under 2, or under 5 if that zero is sharp. The strongest peak of energy loss can lie far higher. Over 8 eV ε₁ often grazes zero, so the plasmon can be many eV wide, and another zero could have counted. Its energy hasn't been tested against measurement."], "values": {"unscreened_plasma_energy_of_free_electrons_eV": 4.19, "least_unscreened_plasma_energy_over_polarisations_eV": 2.59, "polarisation_of_plasmon_and_onset": "along a", "lowest_plasmon_eV": 17.36, "interband_onset_eV": null, "reflectance_percent": {"450 nm": 51, "550 nm": 51, "633 nm": 51, "650 nm": 50}, "permittivity_at_633_nm": {"ε1": 7.6, "ε2": 21}, "interband_ε2": {"0.5 eV": 36, "0.75 eV": 24, "1 eV": 18, "1.25 eV": 20, "1.5 eV": 18, "2 eV": 20, "3 eV": 16, "5 eV": 12}, "colour_CIELAB": {"L*": 77, "a*": 0, "b*": 0, "C*": 0}, "sunlight_absorbed_by_an_opaque_piece_percent": 47, "daylight_through_a_10_nm_film_percent": 22, "width_of_hyperbolic_range_eV": 0.0, "absorption_of_a_small_sphere_in_water_um2_per_um3": {"400 to 700 nm": 12, "700 to 1350 nm": 5.4}, "mean_interband_ε2_from_800_to_2500_nm": 22}, "structure": {"cell": {"a": 3.928, "b": 20.924, "c": 3.954}, "sites": [["Y", "4i", 0, 0.1689, 0], ["Ni", "4j", 0, 0.3903, 0.5], ["Si", "4i", 0, 0.4438, 0], ["Si", "4j", 0, 0.0562, 0.5], ["Si", "4j", 0, 0.2824, 0.5]], "relaxed_in": "r²SCAN", "starting_structure": "a calculated one from the Materials Project"}, "ground_state": {"method": "r²SCAN", "program": "dft", "energy_above_hull_meV_per_atom": 0, "magnetic_order": "none"}, "notes_on_the_results": {"notes": ["The free electrons' plasma energy is 4.19 eV (5.0 along a, 2.6 along b and 4.6 along c). The plasmon is given for light polarised along a, where the crystal conducts best. That polarisation's ε₁ first rises through zero at 1.17 eV, but with an ε₂ of 21 that is too damped to count as a plasmon. The lowest zero that is sharp, or has little loss, is the plasmon at 17.36 eV.", "For light polarised along a, the ε₂ of the transitions between bands is already over 1 at 0.3 eV, the lowest energy that is looked at, so no onset is given. A clear window, in which it stays under 1 just above the plasmon, is looked for only where the plasmon lies under 5 eV.", "At 633 nm, depending on the polarisation, it reflects 52% along a, 46% along b and 53% along c, a contrast of 7 points.", "The absorption of a small sphere of it in water has no strong, clear peak between 0.5 and 5 eV, but rises to 43 μm² per μm³ by 5 eV. The sphere's plasmon needs ε₁ near −3.5 and a small ε₂.", "From 2.27 eV to 4.89 eV, ε₁ is negative for one polarisation and positive for another, and that is the widest of several such stretches. But to count as hyperbolic it has to be larger in size than ε₂ in both, and no such range is 0.05 eV wide. Within that stretch it comes nearest at 2.88 eV, where ε is 0.94 + 16i along a, 6.2 + 19i along b and −3.2 + 14i along c."]}, "run_times": {"this_property": ["r²SCAN single point with independent-particle optics (10 atoms, 432 k-points, 69 empty bands): 9.2 min on 4 vCPUs (AMD EPYC)."]}}